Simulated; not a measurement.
{"material": "amorphous SiO₂/largely crystalline HfO₂ with an oxide layer of 50% Ba and 50% Te", "family": "dipole layers between amorphous silica and largely crystalline hafnia", "design": {"dopant": "Te", "codopant": "Ba", "share": 50}, "added_cations_1e14_per_cm2": {"Ba": 3.63, "Te": 3.63}, "method": "Learned potentials made this structure. NEP89 quenched the two films, and PET-MAD relaxed them, and then, with every mass set to 25 u, melted the middle of the stack at 5000 K, held it at 3200 K for 4.5 ps, cooled it to 1400 K in 9 ps and then to 100 K, and relaxed it. r²SCAN at 500 eV (PAW, Γ point, dipole correction) then relaxed it for up to 12 steps, towards 0.12 eV/Å. Atoms tagged 0 stayed where the potentials put them, and those tagged 2 moved as one body. The undoped stacks' and crystalline oxides' values were calculated beforehand in the DFT code, with the same PAW files. A threshold shift is the vacuum step of a blank, which is the same stack with a layer of HfO₂, less this stack's.", "check_against_measurements": "This method missed its check: for six elements, differences between mean shifts were 0.32 V off, where 0.25 was allowed and predicting no change gives 0.44. That supports a large change's direction, and not its size. The other quantities are unchecked. No measured shift was compared for Ba. No measured shift was compared for Te.", "limits": "There is no silicon channel, gate metal or fixed charge, and the layer was put at the interface by hand. The potentials have no explicit long-range electrostatics. PET-MAD's energies favour large dipoles more than r²SCAN's do, so it probably exaggerates differences between layers. The slab's free faces can set its gap. The melt's height is fixed by an assumed volume for each oxide, which the added thickness mostly repeats.", "note": "This is one small glass. Its step scatters from glass to glass by 0.6 to 1.2 V, depending on the layer, so only the mean of many is a prediction. A state's shares are as the DFT code divides it among the atoms, and another division would give other shares.", "zero_of_the_shifts": "The blank only adds HfO₂ to HfO₂, which should shift nothing, yet its vacuum step lies 0.26 ± 0.05 V from that of the stack with no layer, for an unknown cause. So the zero of these shifts is unsure by about that much, and those from the blank were mostly more negative than the measured ones.", "threshold_shift_of_all_cells_V": {"mean": -1.042, "standard_error": 0.08, "cells": 127, "mean_from_the_stack_with_no_layer": -0.766}, "r2SCAN": {"vacuum_step_hafnia_less_silica_eV": -1.123, "slab_gap_eV": 3.906, "highest_filled_state_shares": {"Si": 0.02, "O": 0.87, "Hf": 0.0, "Te": 0.1, "Ba": 0.01}, "lowest_empty_state_shares": {"Si": 0.01, "O": 0.49, "Hf": 0.1, "Te": 0.37, "Ba": 0.03}, "threshold_shift_V": -0.729, "largest_force_left_eV_per_angstrom": 0.077, "dopants": {"Ba": {"effective_coordination_number": 5.99, "oxygen_bond_angstrom": 2.716, "share_of_its_oxygens_on_Si": 0.48, "share_of_its_oxygens_on_Hf": 0.48}, "Te": {"effective_coordination_number": 3.32, "oxygen_bond_angstrom": 1.934, "share_of_its_oxygens_on_Si": 0.31, "share_of_its_oxygens_on_Hf": 0.38}}, "Si_O_Si_bridges": 43, "oxygens_on_one_Si": 10, "O_O_bonds": 0}, "structure_from_the_learned_potentials": {"cell_angstrom": [10.5, 10.5, 30.0], "elements": "Si Si Si O O O O O Si O O O O O O O O O Si O Si O O O Si O O O O O Si O Si O O Si Si O Si Si Si O O O Si O O O Si O O Si O Si Si O O O O O O O O Si O O O Si Si O Si Si Hf O O Hf Hf O Hf O O O O O O Hf O Hf O Hf Hf O O Hf Hf O O O O Hf O O Hf O O O O Hf Hf Hf O Hf O O O O O Hf O O O O O Hf O Hf Hf O Hf O O O Hf O Hf O O O O O Hf O O O Te O O Ba O Te O Ba O Te O Te O O O Ba O Ba O O", "tags": "10100011001001011011010010101011010110001111011001101101000110010101100012212221222112122222121212221112112111221111212111212122111122222121112111111111111111111111", "positions_angstrom": [[5.082, 9.476, 10.742], [5.356, 6.507, 5.98], [5.482, 1.708, 9.343], [4.18, 5.397, 5.819], [1.628, 4.806, 5.748], [1.114, 8.47, 7.914], [4.971, 2.738, 10.471], [3.892, 3.494, 12.723], [8.049, 5.33, 6.192], [6.78, 2.412, 8.645], [0.375, 1.745, 13.082], [6.089, 2.103, 6.128], [2.906, 4.525, 8.043], [5.042, 2.992, 15.078], [0.042, 10.028, 6.116], [9.0, 3.137, 11.755], [5.916, 4.934, 11.865], [6.75, 5.894, 5.387], [2.8, 5.624, 9.294], [6.284, 1.652, 17.012], [1.043, 8.726, 6.322], [5.566, 8.175, 9.83], [2.514, 9.02, 5.763], [9.442, 9.755, 8.448], [0.542, 1.718, 9.628], [4.476, 9.098, 7.666], [3.472, 9.494, 10.514], [7.927, 3.803, 6.7], [2.042, 10.291, 12.49], [8.487, 1.21, 6.897], [9.94, 4.138, 10.879], [1.958, 1.088, 10.121], [0.017, 8.71, 9.072], [0.299, 4.918, 11.996], [3.513, 2.834, 6.106], [1.524, 0.775, 13.701], [9.5, 1.626, 12.143], [0.571, 7.324, 5.662], [4.574, 1.642, 6.48], [4.758, 7.742, 8.5], [3.627, 3.042, 14.251], [9.926, 1.035, 10.638], [5.802, 0.298, 10.087], [2.638, 4.128, 14.954], [0.358, 5.767, 6.101], [0.475, 3.291, 9.926], [0.829, 9.217, 10.367], [5.62, 6.753, 7.563], [9.351, 6.058, 8.626], [1.443, 6.108, 10.089], [9.054, 5.01, 9.822], [4.083, 9.208, 6.086], [3.745, 5.004, 10.445], [1.107, 6.335, 11.725], [9.804, 0.37, 7.32], [9.563, 7.464, 9.418], [4.896, 7.964, 5.361], [0.142, 5.61, 7.721], [4.504, 1.344, 8.084], [5.551, 9.229, 12.224], [2.397, 6.603, 12.58], [0.369, 1.413, 8.024], [4.37, 0.25, 5.662], [4.642, 4.049, 11.38], [9.456, 5.36, 5.365], [10.415, 7.418, 12.169], [3.315, 7.041, 8.667], [2.063, 10.154, 10.87], [6.358, 2.977, 16.09], [8.207, 6.273, 7.512], [3.06, 4.377, 6.42], [7.349, 2.369, 7.109], [8.061, 9.768, 20.505], [9.885, 5.131, 24.583], [6.388, 7.938, 24.638], [9.963, 7.65, 18.915], [1.138, 9.089, 24.207], [9.887, 10.381, 24.584], [8.136, 3.839, 24.212], [4.493, 0.793, 18.969], [1.137, 7.619, 22.817], [1.135, 5.095, 22.625], [2.885, 5.132, 24.578], [9.88, 0.916, 21.023], [10.221, 8.646, 16.972], [2.887, 1.256, 23.108], [1.114, 1.207, 19.096], [8.139, 9.088, 24.212], [6.384, 2.689, 24.639], [6.386, 1.252, 23.114], [1.136, 3.839, 24.206], [8.134, 2.368, 22.825], [6.43, 5.706, 20.675], [2.887, 6.505, 23.108], [8.295, 4.978, 20.365], [4.645, 10.345, 22.626], [6.362, 8.857, 20.9], [2.888, 7.942, 24.634], [4.642, 5.096, 22.627], [4.637, 3.839, 24.209], [4.926, 3.246, 19.48], [2.906, 6.306, 20.996], [1.169, 10.209, 20.548], [8.137, 7.618, 22.822], [8.133, 8.332, 18.945], [9.512, 2.627, 17.405], [8.136, 5.092, 22.628], [2.954, 7.573, 19.301], [8.766, 4.363, 16.727], [3.021, 2.174, 19.302], [4.639, 7.62, 22.82], [9.884, 1.253, 23.111], [2.861, 1.032, 21.005], [10.178, 3.763, 20.248], [5.663, 6.467, 14.367], [4.145, 5.954, 18.766], [8.136, 10.343, 22.629], [6.342, 1.834, 19.054], [6.386, 5.129, 24.586], [0.275, 4.829, 16.285], [1.371, 8.894, 18.836], [2.361, 3.241, 17.631], [1.135, 10.344, 22.624], [9.652, 2.05, 19.284], [9.89, 7.941, 24.635], [4.713, 9.895, 20.517], [4.64, 9.089, 24.209], [1.134, 2.368, 22.817], [1.122, 5.093, 20.539], [2.87, 8.958, 20.835], [6.345, 0.916, 20.9], [9.855, 6.289, 20.904], [6.388, 6.503, 23.112], [4.637, 2.37, 22.819], [9.886, 6.504, 23.11], [6.387, 10.379, 24.587], [2.888, 10.382, 24.577], [7.801, 2.976, 15.321], [2.885, 2.691, 24.632], [2.548, 8.174, 16.414], [4.522, 4.957, 20.418], [2.663, 3.792, 20.461], [9.887, 2.691, 24.636], [10.014, 8.923, 20.518], [9.593, 6.891, 14.052], [4.554, 8.612, 18.887], [8.476, 0.677, 12.867], [8.13, 8.914, 11.643], [7.792, 3.167, 19.68], [1.404, 9.567, 16.846], [8.16, 6.265, 12.78], [6.289, 6.992, 17.668], [8.752, 5.671, 18.454], [2.099, 4.836, 16.67], [0.929, 10.312, 14.863], [6.783, 5.185, 13.661], [2.833, 1.609, 14.231], [1.194, 6.269, 18.894], [8.74, 8.519, 14.213], [3.764, 8.122, 13.806], [6.61, 4.298, 17.033], [8.663, 0.411, 15.482], [8.135, 0.632, 18.966], [8.338, 5.833, 15.334]]}, "structure_after_r2SCAN": {"cell_angstrom": [10.5, 10.5, 30.0], "elements": "Si Si Si O O O O O Si O O O O O O O O O Si O Si O O O Si O O O O O Si O Si O O Si Si O Si Si Si O O O Si O O O Si O O Si O Si Si O O O O O O O O Si O O O Si Si O Si Si Hf O O Hf Hf O Hf O O O O O O Hf O Hf O Hf Hf O O Hf Hf O O O O Hf O O Hf O O O O Hf Hf Hf O Hf O O O O O Hf O O O O O Hf O Hf Hf O Hf O O O Hf O Hf O O O O O Hf O O O Te O O Ba O Te O Ba O Te O Te O O O Ba O Ba O O", "tags": "10100011001001011011010010101011010110001111011001101101000110010101100012212221222112122222121212221112112111221111212111212122111122222121112111111111111111111111", "positions_angstrom": [[5.084, 9.485, 10.715], [5.356, 6.507, 5.98], [5.492, 1.694, 9.325], [4.18, 5.397, 5.819], [1.628, 4.806, 5.748], [1.114, 8.47, 7.914], [4.96, 2.728, 10.416], [3.811, 3.34, 12.595], [8.049, 5.33, 6.192], [6.78, 2.412, 8.645], [0.34, 1.68, 12.987], [6.089, 2.103, 6.128], [2.906, 4.525, 8.043], [4.944, 2.828, 14.913], [0.042, 10.028, 6.116], [8.961, 3.104, 11.721], [5.801, 4.944, 11.818], [6.75, 5.894, 5.387], [2.766, 5.628, 9.276], [6.229, 1.329, 16.681], [1.043, 8.726, 6.322], [5.575, 8.17, 9.824], [2.514, 9.02, 5.763], [9.442, 9.755, 8.448], [0.531, 1.714, 9.622], [4.476, 9.098, 7.666], [3.484, 9.507, 10.449], [7.927, 3.803, 6.7], [2.028, 10.198, 12.446], [8.487, 1.21, 6.897], [9.905, 4.113, 10.862], [1.941, 1.083, 10.125], [0.017, 8.71, 9.072], [0.27, 4.892, 11.972], [3.513, 2.834, 6.106], [1.434, 0.666, 13.624], [9.45, 1.581, 12.08], [0.571, 7.324, 5.662], [4.574, 1.642, 6.48], [4.758, 7.742, 8.5], [3.532, 2.888, 14.109], [9.884, 1.019, 10.571], [5.833, 0.286, 10.058], [2.552, 4.01, 14.742], [0.358, 5.767, 6.101], [0.456, 3.287, 9.915], [0.829, 9.196, 10.361], [5.62, 6.753, 7.563], [9.351, 6.058, 8.626], [1.395, 6.112, 10.042], [9.033, 5.0, 9.805], [4.083, 9.208, 6.086], [3.663, 4.969, 10.429], [1.07, 6.31, 11.681], [9.804, 0.37, 7.32], [9.557, 7.467, 9.406], [4.896, 7.964, 5.361], [0.142, 5.61, 7.721], [4.504, 1.344, 8.084], [5.542, 9.248, 12.199], [2.367, 6.574, 12.511], [0.369, 1.413, 8.024], [4.37, 0.25, 5.662], [4.571, 4.006, 11.326], [9.456, 5.36, 5.365], [10.361, 7.368, 12.121], [3.315, 7.041, 8.667], [2.069, 10.135, 10.834], [6.281, 2.722, 15.856], [8.207, 6.273, 7.512], [3.06, 4.377, 6.42], [7.349, 2.369, 7.109], [7.932, 9.356, 20.15], [9.768, 4.653, 24.248], [6.272, 7.46, 24.303], [9.828, 7.241, 18.595], [1.022, 8.611, 23.872], [9.77, 9.903, 24.249], [8.019, 3.36, 23.877], [4.388, 0.396, 18.608], [1.02, 7.141, 22.482], [1.019, 4.617, 22.29], [2.769, 4.653, 24.244], [9.758, 0.47, 20.683], [10.118, 8.308, 16.666], [2.77, 0.777, 22.774], [0.996, 0.796, 18.775], [8.022, 8.61, 23.877], [6.267, 2.21, 24.304], [6.269, 0.774, 22.779], [1.02, 3.361, 23.872], [8.018, 1.89, 22.49], [6.308, 5.28, 20.404], [2.771, 6.027, 22.774], [8.17, 4.559, 20.064], [4.529, 9.866, 22.291], [6.231, 8.434, 20.503], [2.771, 7.463, 24.299], [4.526, 4.617, 22.292], [4.521, 3.361, 23.874], [4.807, 2.833, 19.154], [2.782, 5.858, 20.673], [1.051, 9.778, 20.217], [8.021, 7.14, 22.488], [8.025, 7.962, 18.573], [9.447, 2.281, 17.118], [8.019, 4.614, 22.294], [2.833, 7.156, 19.006], [8.719, 4.045, 16.467], [2.902, 1.767, 18.956], [4.523, 7.141, 22.486], [9.768, 0.775, 22.776], [2.765, 0.582, 20.651], [10.048, 3.339, 19.957], [5.667, 6.353, 14.362], [4.047, 5.553, 18.466], [8.02, 9.865, 22.294], [6.226, 1.437, 18.73], [6.27, 4.651, 24.251], [0.186, 4.527, 16.044], [1.257, 8.468, 18.53], [2.251, 2.935, 17.34], [1.019, 9.866, 22.29], [9.53, 1.648, 18.98], [9.773, 7.462, 24.3], [4.58, 9.487, 20.162], [4.524, 8.611, 23.874], [1.018, 1.89, 22.482], [1.005, 4.651, 20.222], [2.757, 8.512, 20.536], [6.239, 0.48, 20.556], [9.749, 5.856, 20.592], [6.272, 6.024, 22.778], [4.521, 1.892, 22.484], [9.77, 6.026, 22.775], [6.271, 9.901, 24.252], [2.772, 9.904, 24.242], [7.716, 2.766, 15.068], [2.768, 2.213, 24.298], [2.382, 7.857, 16.032], [4.409, 4.531, 20.094], [2.544, 3.353, 20.144], [9.771, 2.212, 24.301], [9.884, 8.492, 20.196], [9.503, 6.786, 13.948], [4.376, 8.233, 18.52], [8.432, 0.606, 12.769], [8.102, 8.871, 11.551], [7.67, 2.754, 19.383], [1.288, 9.233, 16.581], [8.093, 6.151, 12.673], [6.161, 6.639, 17.304], [8.656, 5.309, 18.19], [1.994, 4.584, 16.475], [0.765, 10.182, 14.72], [6.74, 5.075, 13.568], [2.745, 1.462, 14.185], [1.079, 5.84, 18.577], [8.588, 8.368, 14.104], [3.805, 8.022, 13.716], [6.544, 3.983, 16.855], [8.537, 0.192, 15.39], [8.024, 0.238, 18.606], [8.271, 5.63, 15.188]]}, "run_times": ["melt and quench of 2 cells with the learned potential PET-MAD, 64 runs (164 atoms): 2,436 to 5,922 s each on 4 vCPUs (AMD EPYC, Intel Xeon).", "r²SCAN relaxation, 127 runs (164 atoms): 134 to 1,048 s each on 16 vCPUs (AMD EPYC, Intel Xeon).", "HSE06 single point, 4 runs (164 atoms): 400 to 877 s each on 16 vCPUs (AMD EPYC, Intel Xeon)."]}